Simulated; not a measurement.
{"formula": "SrAu4", "space_group": "C2/m", "property": "Bader charges", "method": {"name": "r²SCAN, with Bader's analysis of the density", "program": "our DFT code", "known_error": "In our tests on over 100 crystals, our DFT code's and VASP's mean charges of an element differed by 0.01 e in the median, and by about 0.3 e at most, in perchlorates, where our DFT code's match a calculation with all the electrons."}, "notes": ["A Bader charge is not an oxidation state: in a salt it's usually smaller, and in an alloy it also counts how the atoms share the space.", "Our own script averages the atoms' charges, and gives any maximum of the density on a bond between two like atoms of a non-metal or metalloid to those atoms.", "Electrons between the atoms, as in an electride, count as an atom's unless the density has a maximum there.", "The values leave out spin–orbit coupling."], "structure": {"cell": {"a": 5.183, "b": 8.878, "c": 5.235, "beta": 112.56}, "sites": [["Sr", "2a", 0, 0, 0], ["Au", "8j", 0.1043, 0.3408, 0.2847]], "relaxed_in": "r²SCAN", "starting_structure": "a calculated one from the Alexandria database"}, "values": {"mean_charges_e": {"Sr": 1.48, "Au": -0.37}, "mean_basin_volumes_Å3": {"Sr": 17.7, "Au": 23.4}}, "ground_state": {"method": "r²SCAN", "program": "our DFT code", "energy_above_hull_meV_per_atom": 57, "magnetic_order": "none"}, "run_times": {"this_property": ["Our DFT code, r²SCAN single point with Bader charges (5 atoms, 768 k-points): 24 s on 4 vCPUs (AMD EPYC)."]}}